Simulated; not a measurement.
{"formula": "Ca5Al6O14", "space_group": "Cmc2_1", "property": "spontaneous polarisation and its reversal", "method": {"name": "r²SCAN, by the Berry phase along a path from a relaxed non-polar structure, at 0 K", "program": "The DFT code, with our own scripts for that structure, the path, the branch and the barrier", "known_error": "No measurement tests this route's polarisation, but those of 22 ferroelectric phases were typically 28% from the measured ones in our tests."}, "notes": ["The polarisation by this route is the change from the reference, a non-polar structure halfway to the reversed crystal, on the one branch that the Berry phase follows over 8 points of a path from there to the crystal, which are interpolated and not relaxed. It is the charge that this route carries, and one that moves other atoms, or turns whole molecules, can give another size or the opposite sign.", "The reference was relaxed with its symmetry held, and is given with its own axes, origin and order of sites.", "The remaining notes are on the crystal's structure and ground state.", "The gap in r²SCAN is typically 20 to 30% too narrow, by our tests."], "caution": "Some of these results are doubtful; see the notes after them.", "values": {"spontaneous_polarisation_μC_per_cm2": null, "switching_barrier_upper_bound_meV_per_atom": 301, "polar_well_depth_upper_bound_meV_per_atom": 99.9, "ideal_switching_field_upper_bound_MV_per_cm": null, "polarisation_by_this_route_μC_per_cm2": 1.5, "its_components_along_the_axes_μC_per_cm2": {"c": 1.5}, "quanta_between_branches_μC_per_cm2": {"c": 25.9}, "shifts_along_the_polarisation_Å": {"Ca1": -0.12, "Ca2": 0.31, "Ca3": -0.21, "Al1": 0.01, "Al2": 0.17, "Al3": 0.2, "Al4": -0.26, "O1": 0.18, "O2": -0.04, "O3": -0.13, "O4": -0.31, "O5": -0.27, "O6": 0.07, "O7": 0.25, "O8": 0.08, "O9": 0.01}, "reference_band_gap_eV": 3.42, "reference_energy_above_the_crystal_meV_per_atom": 99.9, "reference_structure": {"space_group": "C2/c", "cell": {"a": 11.05, "b": 11.364, "c": 11.27, "beta": 110.73}, "sites": [["Ca", "4e", 0, 0.0139, 0.25], ["Ca", "8f", 0.1388, 0.2822, 0.2372], ["Ca", "8f", 0.1474, 0.4458, 0.7559], ["Al", "8f", 0.0969, 0.1792, 0.5387], ["Al", "8f", 0.1676, 0.4347, 0.5003], ["Al", "8f", 0.1817, 0.1626, 0.9409], ["O", "8f", 0.0173, 0.1385, 0.8937], ["O", "8f", 0.0261, 0.4683, 0.3773], ["O", "8f", 0.0381, 0.1815, 0.3746], ["O", "8f", 0.1681, 0.3167, 0.6033], ["O", "8f", 0.2336, 0.0857, 0.5961], ["O", "8f", 0.2447, 0.2945, 0.8949], ["O", "8f", 0.2472, 0.0439, 0.8826]]}}, "structure": {"cell": {"a": 11.264, "b": 10.977, "c": 10.283}, "sites": [["Ca", "4a", 0, 0.0245, 0], ["Ca", "8b", 0.1416, 0.3182, 0.0423], ["Ca", "8b", 0.1586, 0.3936, 0.4917], ["Al", "4a", 0, 0.201, 0.3019], ["Al", "4a", 0, 0.4988, 0.7785], ["Al", "8b", 0.1435, 0.1459, 0.7325], ["Al", "8b", 0.2442, 0.0985, 0.2657], ["O", "4a", 0, 0.1272, 0.6737], ["O", "4a", 0, 0.1987, 0.1329], ["O", "4a", 0, 0.3544, 0.3528], ["O", "4a", 0, 0.4929, 0.1093], ["O", "8b", 0.1271, 0.4358, 0.8562], ["O", "8b", 0.1263, 0.1317, 0.3703], ["O", "8b", 0.1593, 0.1488, 0.9015], ["O", "8b", 0.2152, 0.2767, 0.6656], ["O", "8b", 0.2261, 0.0249, 0.6566]], "relaxed_in": "r²SCAN", "starting_structure": "a measured one from the Crystallography Open Database"}, "ground_state": {"method": "r²SCAN", "program": "dft", "energy_above_hull_meV_per_atom": 0, "magnetic_order": "none"}, "notes_on_the_results": {"notes": ["The polarisation is given as this route's and not as the crystal's, since a path with a barrier of over 300 meV per atom doesn't show that a field could reverse the crystal.", "The shifts of the crystal's sites run from the reference to the crystal, and are measured from the mean of the O atoms. The largest shift in any direction is 1.32 Å, of Al.", "The path has a hump, 46% of the way from the crystal to the reference. It may be far smaller or absent on a better path, and another route could be easier. Without the hump, the barrier would be the reference's own height.", "No switching field is given, since that needs a clear barrier, and a polarisation that is sizeable and grows steadily all along the path.", "The path has a gap at every point that was calculated."]}, "run_times": {"this_property": ["r²SCAN relaxation, 2 runs (50 atoms, 18 k-points): 15 s (2 steps) and 2.4 min (22 steps) on 16 vCPUs (AMD EPYC).", "r²SCAN single point (50 atoms, 64 k-points): 25 s on 16 vCPUs (Intel Xeon).", "r²SCAN single point with band energies, 2 runs (50 atoms, 18 k-points): 13 s (bands at 13 k-points) and 22 s (bands at 52 k-points) on 16 vCPUs (AMD EPYC).", "r²SCAN single point with Berry-phase polarisation, 8 runs (50 atoms, 48 k-points): 88 s to 3.3 min each on 16 vCPUs (AMD EPYC), summing to 16 min.", "Together these used 5.4 vCPU-hours."]}}